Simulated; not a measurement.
{"formula": "Na2O2", "space_group": "P-62m", "property": "relaxed structure and ground state", "method": {"name": "BLYP", "program": "dft", "in_general": "The crystal is relaxed with density functional theory in a plane-wave PAW code, using BLYP, a GGA functional, with spin. DFT starts from a learned potential's guess (PET-MAD or PET-OMat) where that lies near the starting structure, and from the starting structure too where the guess goes far. A few collinear magnetic orders are tried wherever a moment survives, and the relaxation keeps the starting symmetry unless such an order lowers it. All this is at 0 K, for perfectly ordered crystals, without zero-point energy, spin–orbit coupling, a Hubbard U or long-range dispersion forces."}, "notes": ["Its formula, as written here, counts as 2 formula units."], "values": {"volume_Å3_per_atom": 13.04, "density_g_per_cm3": 2.48, "formation_energy_eV_per_atom": -1.182, "band_gap_eV": 1.74, "least_direct_gap_eV": 2.14, "magnetic_order": "none"}, "structure": {"cell": {"a": 6.303, "c": 4.547}, "sites": [["Na", "3f", 0.3009, 0, 0], ["Na", "3g", 0.6353, 0, 0.5], ["O", "2e", 0, 0, 0.3284], ["O", "4h", "1/3", "2/3", 0.1735]], "relaxed_in": "BLYP", "starting_structure": "a measured one from the Crystallography Open Database", "before_relaxation": {"space_group": "P-62m", "cell": {"a": 6.22, "c": 4.47}, "sites": [["Na", "3f", 0.276, 0, 0], ["Na", "3g", 0.634, 0, 0.5], ["O", "2e", 0, 0, 0.333], ["O", "4h", "1/3", "2/3", 0.167]]}}, "measured": ["Measured at an unlisted temperature: a = 6.220 Å and c = 4.470 Å (Tallman et al., Journal of the American Chemical Society 79, 2979, 1957; COD 4124685). The relaxed volume is 4.5% larger. In the measured cell, the relaxed fractional coordinates put every atom within 0.16 Å of its measured place. One O atom's nearest O in the measured crystal lies at 1.49 Å, and in the relaxed one those two lie 1.58 Å apart. Either the calculation or the measurement may be at fault, since published coordinates are often much less sure than the cell."], "notes_on_the_results": {"notes": ["Relaxed Na₂O₂ (its formula unit is taken as NaO): space group P-62m, 12 atoms in the primitive cell, 13.04 Å³ per atom, 2.48 g/cm³", "Neighbours: Na1 has 6 O (4 at 2.35 and 2 at 2.41 Å). Na2 has 6 O (2 at 2.43 and 4 at 2.50 Å). O1 has 1 O at 1.56 Å and 6 Na (3 at 2.41 and 3 at 2.43 Å). O2 has 1 O at 1.58 Å and 6 Na (3 at 2.35 and 3 at 2.50 Å). The shortest Na–Na distance is 3.10 Å.", "DFT ends in this structure both from the starting structure and from a learned potential's guess.", "Formation energy: −1.182 eV per atom, from bcc Na (space group Im-3m) and O₂ molecules.", "Magnetism: no moments survive from a start with parallel spins.", "Band gap (BLYP): 1.74 eV, indirect, from Γ to A. The least direct gap is 2.14 eV, at A."]}, "run_times": {"this_calculation": ["BLYP single point, 3 runs (12 atoms): from 6 s (288 k-points) to 7 s (80 k-points, spin-polarised) on 4 vCPUs, summing to 20 s.", "BLYP relaxation, 2 runs (12 atoms, 80 k-points, 6 steps): 5 s each on 4 vCPUs (AMD EPYC).", "BLYP single point with band energies, 3 runs (12 atoms, 80 k-points): from 4 s (bands at 11 k-points) to 7 s (bands at 13 k-points) on 4 vCPUs (AMD EPYC), summing to 17 s.", "Together these used 3.1 vCPU-minutes."]}}